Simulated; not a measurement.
{"material": "amorphous SiO₂/largely crystalline HfO₂ with an oxide layer of 75% Gd and 25% Th", "family": "dipole layers between amorphous silica and largely crystalline hafnia", "design": {"dopant": "Gd", "codopant": "Th", "share": 25}, "added_cations_1e14_per_cm2": {"Gd": 5.44, "Th": 1.81}, "method": "Learned potentials made this structure. NEP89 quenched the two films, and PET-MAD relaxed them, and then, with every mass set to 25 u, melted the middle of the stack at 5000 K, held it at 3200 K for 4.5 ps, cooled it to 1400 K in 9 ps and then to 100 K, and relaxed it. r²SCAN in VASP at 420 eV (PAW, Γ point, dipole correction) then relaxed it for up to 12 steps, towards 0.12 eV/Å. Atoms tagged 0 stayed where the potentials put them, and those tagged 2 moved as one body. A threshold shift is the vacuum step of a blank, which is the same stack with a layer of HfO₂, less this stack's. The learned potential is poor for open 4f shells, so it melted Y in place of Gd, and only the DFT relaxation tells the two apart. There Gd is trivalent, with its 4f electrons held in the core, so their levels are left out of the gap. Our DFT code has no PAW file of Eu, Gd or Yb with 4f in the core, so VASP calculated these cells. The undoped ones are our DFT code's.", "check_against_measurements": "This method missed its check: for six elements, differences between mean shifts were 0.32 V off, where 0.25 was allowed and predicting no change gives 0.44. That supports a large change's direction, and not its size. The other quantities are unchecked. Measured with Gd alone, in other stacks: about −0.35 V from a cap of unknown dose, though +0.11 V without the gate's silicon overlayer (Caraveo-Frescas et al., Applied Physics Letters, 2012). No measured shift was compared for Th.", "limits": "There is no silicon channel, gate metal or fixed charge, and the layer was put at the interface by hand. The potentials have no explicit long-range electrostatics. PET-MAD's energies favour large dipoles more than r²SCAN's do, so it probably exaggerates differences between layers. The slab's free faces can set its gap. The melt's height is fixed by an assumed volume for each oxide, which the added thickness mostly repeats.", "note": "This is one small glass. Its step scatters from glass to glass by 0.6 to 1.2 V, depending on the layer, so only the mean of many is a prediction. A state's shares are of its weight inside VASP's PAW spheres, and another division would give other shares.", "zero_of_the_shifts": "The blank only adds HfO₂ to HfO₂, which should shift nothing, yet its vacuum step lies 0.26 ± 0.05 V from that of the stack with no layer, for an unknown cause. So the zero of these shifts is unsure by about that much, and those from the blank were mostly more negative than the measured ones.", "threshold_shift_of_all_cells_V": {"mean": -0.355, "standard_error": 0.073, "cells": 128, "mean_from_the_stack_with_no_layer": -0.09}, "r2SCAN": {"vacuum_step_hafnia_less_silica_eV": -0.74, "slab_gap_eV": 4.461, "highest_filled_state_shares": {"O": 0.91, "Si": 0.0, "Hf": 0.09, "Gd": 0.0, "Th": 0.0}, "lowest_empty_state_shares": {"O": 0.14, "Si": 0.0, "Hf": 0.86, "Gd": 0.0, "Th": 0.0}, "threshold_shift_V": 0.006, "largest_force_left_eV_per_angstrom": 0.156, "dopants": {"Gd": {"effective_coordination_number": 5.39, "oxygen_bond_angstrom": 2.29, "share_of_its_oxygens_on_Si": 0.42, "share_of_its_oxygens_on_Hf": 0.58}, "Th": {"effective_coordination_number": 4.16, "oxygen_bond_angstrom": 2.213, "share_of_its_oxygens_on_Si": 0.67, "share_of_its_oxygens_on_Hf": 0.11}}, "Si_O_Si_bridges": 40, "oxygens_on_one_Si": 16, "O_O_bonds": 0}, "structure_from_the_learned_potentials": {"cell_angstrom": [10.5, 10.5, 30.0], "elements": "O O Si O O O O O O O Si O O O Si Si O O Si Si O O Si Si O O Si O Si Si O Si Si Si Si Si O Si Si O Si O Si O O O O O Si O O O O O O Si O O O O O O O Si O O Si O O O O O O Hf Hf Hf O O O Hf O O O O O Hf O O O Hf Hf Hf O O O Hf O O O O O Hf O O O O O O O Hf O O O O Hf O Hf O O Hf Hf O O O Hf O O O O O Hf O Hf Hf Hf Hf O Hf O O O Hf O Hf O O O O O Gd O Th O O Th Gd O Gd O O Gd O Gd Gd O", "tags": "101000101101001011110110100000111000111111111010111100001000001000010111221122212111221111121222212112122121221211111212211122222221111211122221111111111111111111111", "positions_angstrom": [[8.37, 8.723, 10.359], [10.096, 2.97, 6.377], [1.61, 9.908, 11.614], [10.276, 7.886, 8.5], [8.275, 9.634, 7.857], [0.673, 5.413, 7.618], [0.234, 3.952, 11.144], [6.567, 9.819, 5.712], [1.042, 6.246, 10.04], [9.524, 2.074, 13.508], [7.968, 6.648, 6.726], [4.458, 3.583, 13.391], [10.433, 0.871, 7.921], [6.603, 4.826, 8.718], [4.483, 7.761, 14.407], [10.237, 1.318, 6.367], [3.278, 8.745, 14.993], [1.795, 2.793, 13.7], [5.158, 2.992, 12.039], [1.483, 5.0, 11.01], [8.426, 7.992, 5.87], [0.952, 0.574, 12.588], [5.828, 2.494, 17.516], [3.906, 7.888, 8.276], [4.356, 7.752, 12.733], [9.047, 0.356, 5.742], [1.273, 0.52, 8.752], [5.052, 3.951, 6.896], [8.095, 9.594, 6.244], [8.754, 8.41, 8.808], [5.64, 4.239, 11.121], [4.408, 8.728, 11.425], [3.157, 2.687, 10.007], [2.573, 0.771, 6.212], [4.541, 2.48, 7.347], [5.128, 10.182, 6.377], [3.247, 9.863, 11.629], [0.584, 1.696, 13.727], [7.286, 8.0, 11.435], [8.158, 7.927, 12.792], [6.774, 5.074, 10.333], [6.059, 9.144, 11.466], [3.386, 2.615, 14.123], [2.701, 4.223, 10.259], [3.38, 3.035, 15.729], [2.347, 10.496, 7.648], [6.151, 1.587, 16.215], [4.578, 6.407, 8.127], [9.394, 3.51, 10.365], [8.965, 1.998, 10.682], [6.686, 6.633, 10.821], [8.24, 4.576, 10.802], [7.896, 7.128, 8.295], [5.435, 1.147, 7.059], [3.135, 2.264, 6.551], [9.962, 4.317, 7.339], [7.862, 0.103, 14.192], [4.354, 2.448, 8.954], [2.32, 7.533, 8.037], [6.473, 6.124, 6.369], [8.878, 5.3, 6.616], [1.109, 0.936, 5.532], [4.152, 8.254, 9.868], [0.96, 6.769, 8.512], [9.624, 3.639, 8.786], [4.681, 8.892, 7.262], [5.628, 5.337, 7.519], [1.869, 1.878, 9.462], [3.78, 10.468, 5.453], [0.954, 8.554, 12.119], [3.895, 2.195, 11.357], [1.072, 10.076, 10.05], [5.678, 5.629, 22.536], [6.933, 2.127, 24.118], [8.478, 3.873, 19.165], [5.789, 2.149, 20.43], [8.401, 5.631, 22.723], [5.679, 2.128, 22.536], [5.641, 0.378, 24.493], [3.318, 7.557, 19.056], [5.639, 7.384, 24.492], [2.869, 0.395, 16.85], [3.819, 1.089, 14.014], [9.993, 5.492, 18.79], [0.386, 3.88, 24.484], [9.517, 7.38, 23.011], [1.8, 0.437, 20.586], [9.746, 7.348, 20.839], [1.869, 1.999, 18.609], [3.153, 0.417, 19.046], [9.962, 5.255, 16.581], [6.935, 9.126, 24.118], [4.53, 9.244, 18.825], [3.153, 2.13, 22.732], [5.681, 9.125, 22.534], [9.515, 3.88, 23.01], [0.387, 0.379, 24.485], [9.718, 2.204, 18.989], [8.403, 9.129, 22.724], [7.363, 5.811, 19.312], [4.329, 5.835, 18.814], [4.265, 7.382, 23.022], [6.944, 0.482, 20.535], [8.082, 7.378, 24.541], [2.827, 3.88, 24.544], [4.791, 7.403, 20.821], [5.639, 3.882, 24.493], [2.488, 7.075, 17.288], [8.08, 3.88, 24.536], [1.678, 9.128, 24.118], [1.718, 3.923, 20.434], [0.385, 7.379, 24.485], [10.456, 8.33, 15.003], [4.402, 6.306, 15.044], [5.622, 5.427, 20.342], [7.001, 3.752, 20.573], [0.678, 2.195, 20.382], [0.429, 5.624, 22.528], [1.99, 9.243, 18.742], [1.679, 5.627, 24.116], [6.934, 5.63, 24.117], [1.838, 7.232, 20.377], [4.422, 0.433, 20.838], [1.274, 4.268, 16.768], [9.516, 0.38, 23.012], [3.151, 9.132, 22.732], [2.826, 0.38, 24.547], [3.151, 5.631, 22.73], [0.426, 2.128, 22.53], [8.082, 0.378, 24.539], [4.267, 0.38, 23.023], [9.813, 0.269, 20.871], [8.712, 7.316, 18.956], [0.633, 9.168, 20.391], [5.788, 9.303, 20.435], [4.267, 3.882, 23.021], [0.497, 1.317, 15.383], [1.75, 2.31, 16.674], [4.527, 3.81, 20.898], [0.428, 9.125, 22.53], [8.399, 2.129, 22.724], [1.68, 2.129, 24.116], [2.825, 7.38, 24.545], [0.662, 5.526, 20.494], [7.133, 2.283, 18.54], [1.67, 5.649, 12.447], [4.736, 1.79, 18.576], [8.829, 7.022, 16.952], [9.943, 9.0, 18.794], [8.436, 1.674, 15.661], [9.856, 5.462, 14.657], [8.111, 0.673, 12.151], [6.398, 1.994, 12.308], [7.294, 8.681, 19.304], [10.471, 6.939, 13.19], [3.727, 5.181, 16.686], [9.685, 3.94, 20.888], [1.613, 8.907, 16.408], [8.768, 3.768, 16.952], [8.517, 10.39, 16.788], [4.675, 10.495, 15.538], [5.5, 4.012, 17.286], [8.188, 8.715, 15.395], [8.526, 0.258, 19.004], [5.829, 8.609, 14.928]]}, "structure_after_r2SCAN": {"cell_angstrom": [10.5, 10.5, 30.0], "elements": "O O Si O O O O O O O Si O O O Si Si O O Si Si O O Si Si O O Si O Si Si O Si Si Si Si Si O Si Si O Si O Si O O O O O Si O O O O O O Si O O O O O O O Si O O Si O O O O O O Hf Hf Hf O O O Hf O O O O O Hf O O O Hf Hf Hf O O O Hf O O O O O Hf O O O O O O O Hf O O O O Hf O Hf O O Hf Hf O O O Hf O O O O O Hf O Hf Hf Hf Hf O Hf O O O Hf O Hf O O O O O Gd O Th O O Th Gd O Gd O O Gd O Gd Gd O", "tags": "101000101101001011110110100000111000111111111010111100001000001000010111221122212111221111121222212112122121221211111212211122222221111211122221111111111111111111111", "positions_angstrom": [[8.307, 8.709, 10.35], [10.096, 2.97, 6.377], [1.524, 9.78, 11.558], [10.276, 7.886, 8.5], [8.275, 9.634, 7.857], [0.673, 5.413, 7.618], [0.209, 3.987, 11.15], [6.567, 9.819, 5.712], [1.03, 6.231, 10.036], [9.432, 1.988, 13.385], [7.968, 6.648, 6.726], [4.418, 3.39, 13.433], [10.433, 0.871, 7.921], [6.603, 4.826, 8.718], [4.332, 7.539, 14.276], [10.237, 1.318, 6.367], [3.112, 8.482, 14.874], [1.731, 2.609, 13.612], [5.131, 2.929, 12.035], [1.511, 4.977, 10.982], [8.426, 7.992, 5.87], [0.813, 0.432, 12.495], [5.672, 2.234, 17.314], [3.906, 7.888, 8.276], [4.265, 7.604, 12.607], [9.047, 0.356, 5.742], [1.273, 0.52, 8.752], [5.052, 3.951, 6.896], [8.095, 9.594, 6.244], [8.754, 8.41, 8.808], [5.596, 4.216, 11.15], [4.34, 8.677, 11.398], [3.143, 2.671, 9.99], [2.573, 0.771, 6.212], [4.541, 2.48, 7.347], [5.128, 10.182, 6.377], [3.162, 9.785, 11.609], [0.475, 1.56, 13.625], [7.199, 7.943, 11.391], [8.058, 7.762, 12.734], [6.729, 5.03, 10.336], [5.99, 9.094, 11.449], [3.314, 2.368, 14.054], [2.693, 4.211, 10.186], [3.262, 2.705, 15.681], [2.347, 10.496, 7.648], [6.007, 1.424, 15.958], [4.578, 6.407, 8.127], [9.383, 3.512, 10.361], [8.978, 1.989, 10.612], [6.606, 6.602, 10.747], [8.212, 4.566, 10.8], [7.896, 7.128, 8.295], [5.435, 1.147, 7.059], [3.135, 2.264, 6.551], [9.962, 4.317, 7.339], [7.78, -0.083, 13.975], [4.354, 2.448, 8.954], [2.32, 7.533, 8.037], [6.473, 6.124, 6.369], [8.878, 5.3, 6.616], [1.109, 0.936, 5.532], [4.136, 8.267, 9.835], [0.96, 6.769, 8.512], [9.624, 3.639, 8.786], [4.681, 8.892, 7.262], [5.628, 5.337, 7.519], [1.852, 1.865, 9.466], [3.78, 10.468, 5.453], [0.866, 8.414, 12.006], [3.848, 2.167, 11.342], [1.038, 10.022, 9.993], [5.446, 5.296, 22.272], [6.701, 1.794, 23.854], [8.278, 3.582, 18.918], [5.587, 1.831, 20.194], [8.169, 5.298, 22.459], [5.447, 1.794, 22.272], [5.409, 0.045, 24.228], [3.109, 7.26, 18.858], [5.407, 7.05, 24.228], [2.615, 0.112, 16.704], [3.73, 0.845, 13.894], [9.787, 5.196, 18.558], [0.154, 3.546, 24.22], [9.285, 7.046, 22.747], [1.567, 0.126, 20.372], [9.518, 7.025, 20.598], [1.746, 1.741, 18.473], [2.946, 0.111, 18.863], [9.791, 5.003, 16.373], [6.703, 8.792, 23.854], [4.336, 8.934, 18.568], [2.921, 1.797, 22.468], [5.45, 8.791, 22.27], [9.284, 3.546, 22.746], [0.155, 0.045, 24.221], [9.568, 1.919, 18.703], [8.171, 8.795, 22.46], [7.171, 5.506, 19.108], [4.096, 5.544, 18.614], [4.033, 7.049, 22.758], [6.7, 0.158, 20.307], [7.851, 7.044, 24.277], [2.596, 3.546, 24.28], [4.568, 7.094, 20.579], [5.408, 3.548, 24.229], [2.269, 6.782, 17.098], [7.848, 3.546, 24.272], [1.446, 8.795, 23.853], [1.492, 3.63, 20.231], [0.154, 7.046, 24.221], [10.279, 8.073, 14.788], [4.287, 6.062, 14.854], [5.413, 5.09, 20.088], [6.786, 3.426, 20.309], [0.473, 1.896, 20.151], [0.197, 5.29, 22.264], [1.815, 8.935, 18.588], [1.447, 5.294, 23.852], [6.703, 5.296, 23.853], [1.612, 6.906, 20.151], [4.199, 0.103, 20.595], [1.075, 3.976, 16.586], [9.284, 0.047, 22.748], [2.919, 8.798, 22.468], [2.595, 0.047, 24.283], [2.92, 5.298, 22.466], [0.194, 1.794, 22.266], [7.85, 0.045, 24.275], [4.035, 0.047, 22.759], [9.6, -0.052, 20.635], [8.512, 7.005, 18.725], [0.422, 8.853, 20.164], [5.574, 8.976, 20.184], [4.036, 3.548, 22.756], [0.352, 1.097, 15.24], [1.578, 2.051, 16.56], [4.321, 3.474, 20.637], [0.196, 8.791, 22.266], [8.167, 1.795, 22.459], [1.448, 1.796, 23.852], [2.593, 7.046, 24.281], [0.441, 5.222, 20.256], [6.984, 1.967, 18.307], [1.746, 5.588, 12.426], [4.59, 1.42, 18.307], [8.673, 6.741, 16.734], [9.765, 8.664, 18.554], [8.293, 1.486, 15.495], [9.775, 5.207, 14.455], [8.08, 0.591, 11.99], [6.376, 1.934, 12.207], [7.09, 8.354, 19.083], [10.37, 6.729, 13.008], [3.553, 4.915, 16.489], [9.464, 3.617, 20.633], [1.377, 8.643, 16.244], [8.553, 3.558, 16.731], [8.329, 10.128, 16.567], [4.512, 10.251, 15.508], [5.363, 3.773, 17.226], [8.017, 8.464, 15.161], [8.316, -0.05, 18.783], [5.665, 8.39, 14.797]]}, "run_times": ["melt and quench of 2 cells with the learned potential PET-MAD, 64 runs (165 atoms): 2,091 to 6,829 s each on 4 vCPUs (AMD EPYC, Intel Xeon).", "r²SCAN relaxation in VASP, 128 runs (165 atoms): 1,042 to 4,880 s each on 16 vCPUs (AMD EPYC, Intel Xeon).", "HSE06 single point in VASP, 4 runs (165 atoms): 1,781 to 2,546 s each on 16 vCPUs (AMD EPYC)."]}